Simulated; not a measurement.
{"formula": "Cs3Fe2F9", "space_group": "P6_3/mmc", "property": "lattice thermal conductivity", "of": {"temperature_K": 300}, "method": {"name": "the phonons' Boltzmann equation with three-phonon, four-phonon and isotope scattering but none by spins, and wave-like tunnelling between branches, on forces from r²SCAN+U", "program": "The DFT code, phono3py 4.13 and FourPhonon 1.3, with our own scripts for the force constants", "known_error": "In our test of r²SCAN near 300 K on 7 crystals with such strongly damped phonons, it was typically a factor of 1.4 from the measured value, and mostly too low. None of those was a metal or a magnet, or held hydrogen."}, "notes": ["The conductivity is a mean over directions, for the perfect lattice as it is at 0 K, whether or not that survives to this temperature.", "The force constants were fitted to the forces in 46 randomly displaced supercells, with Born charges found by perturbation theory with PBEsol+U, on the crystal as relaxed in that, with a U of 3.5 eV on Fe.", "The forces are those of the antiferromagnetic state that was calculated, at 0 K. Heat that the spins carry is left out, and so is their scattering of phonons. That scattering would lower the lattice's part, above all where the spins are disordered. In our test at 300 K, MnF₂, MnO and MnTe, and NiO and Fe₂O₃ with a U, came out at 0.7 to 1.4 times their measured conductivities, but Cr₂O₃ at 3.4 times.", "The strongest bonds set the cubic forces' share, which says little of a loosely held atom.", "The carriers' medians are weighted by the heat that each mode carries, and that of the free path needn't be the product of the other two. These medians follow whichever modes still carry the heat, so more scattering can raise them.", "Branches are counted from the lowest at each wavevector.", "The phonons' mesh has 243 wavevectors, and a listed mode's share of the heat is that of all its equivalent wavevectors together. The modes nearest Γ also stand for the longer waves that the mesh misses, so their shares, and those of the lowest frequencies, depend on the mesh. The four-phonon rates are sampled at random, so the lifetime and share of a mode that is scattered mostly that way can be far off.", "Tunnelling between branches is in the conductivity, and is left out of the shares of the heat and of the medians.", "An element's sites are numbered in the order in which the structure lists them.", "The heat capacity and the diffusivity too are the vibrations' alone.", "Wavevectors q are in the reciprocal axes of the conventional cell.", "The remaining notes are on the crystal's structure and ground state.", "In our tests on five chlorides and bromides, the gap in r²SCAN with a U was up to 1.5 eV too narrow. We have tested no fluoride, whose gap may be several eV too narrow.", "r²SCAN+U can choose the wrong magnetic order, or give one to a crystal that really has none."], "caution": "Some of these results are doubtful; see the notes after them.", "values": {"conductivity_W_per_m_K": 0.89, "conductivity_by_axis_W_per_m_K": {"a": 0.82, "b": 0.82, "c": 1.0}, "isotopically_pure_conductivity_W_per_m_K": 0.89, "conductivity_in_100_nm_grains_W_per_m_K": 0.8, "conductivity_by_axis_within_one_100_nm_grain_W_per_m_K": {"a": 0.74, "b": 0.74, "c": 0.93}, "frequency_below_which_heat_is_carried_in_100_nm_grains_cm-1": {"50%": 40, "90%": 244}, "percent_of_heat_by_the_lowest_three_branches_in_100_nm_grains": 42, "lattice_thermal_diffusivity_mm2_per_s": 0.45, "isochoric_heat_capacity_MJ_per_m3_K": 1.99, "heat_carriers": {"median_free_path_nm": 6.0, "median_speed_km_per_s": 1.6, "median_lifetime_ps": 4.0, "percent_of_heat_capacity_that_carries_half_the_heat": 1.8}, "frequency_below_which_heat_is_carried_cm-1": {"50%": 37, "90%": 243}, "percent_of_heat_by_frequency_cm-1": {"0 to 50": 62, "50 to 100": 17, "100 to 150": 2, "150 to 200": 3, "200 to 250": 9, "250 to 300": 2, "300 to 350": 0, "350 to 400": 1, "over 400": 4}, "percent_of_heat_by_branch": {"1": 17, "2": 15, "3": 15, "4": 4, "5": 8, "6": 2, "7 to 84": 40}, "modes_that_carry_the_most_heat": [{"branch": 1, "at": "q = (1/9, 0, 1/3)", "equivalent_wavevectors": 12, "frequency_cm-1": 16, "speed_km_per_s": 1.6, "lifetime_ps": 25, "percent_of_heat": 6.1}, {"branch": 3, "at": "q = (1/9, 0, 0)", "equivalent_wavevectors": 6, "frequency_cm-1": 21, "speed_km_per_s": 3.1, "lifetime_ps": 12, "percent_of_heat": 5.7}, {"branch": 5, "at": "q = (1/9, 0, 1/3)", "equivalent_wavevectors": 12, "frequency_cm-1": 29, "speed_km_per_s": 2.7, "lifetime_ps": 5.9, "percent_of_heat": 4.1}, {"branch": 3, "at": "q = (0, 0, 1/3)", "equivalent_wavevectors": 2, "frequency_cm-1": 20, "speed_km_per_s": 2.6, "lifetime_ps": 23, "percent_of_heat": 3.4}, {"branch": 1, "at": "q = (1/9, 0, 0)", "equivalent_wavevectors": 6, "frequency_cm-1": 11, "speed_km_per_s": 1.6, "lifetime_ps": 27, "percent_of_heat": 3.3}, {"branch": 2, "at": "q = (1/9, 0, 0)", "equivalent_wavevectors": 6, "frequency_cm-1": 11, "speed_km_per_s": 1.6, "lifetime_ps": 21, "percent_of_heat": 2.7}, {"branch": 2, "at": "q = (1/9, 0, 1/3)", "equivalent_wavevectors": 12, "frequency_cm-1": 16, "speed_km_per_s": 1.6, "lifetime_ps": 9.9, "percent_of_heat": 2.4}, {"branch": 5, "at": "q = (1/9, 1/9, 1/3)", "equivalent_wavevectors": 12, "frequency_cm-1": 40, "speed_km_per_s": 2.3, "lifetime_ps": 4.2, "percent_of_heat": 1.6}], "heat_capacity_weighted_anharmonic_linewidth_percent_of_frequency": 6.0, "that_linewidth_without_four_phonon_scattering_percent": 3.5, "cubic_forces_at_classical_thermal_displacements_percent_of_harmonic": 23, "four_phonon_percent_of_heat_carrying_phonons_scattering": 17, "tunnelling_percent_of_conductivity": 22}, "structure": {"cell": {"a": 6.341, "c": 14.754}, "sites": [["Cs", "2c", "1/3", "2/3", 0.25], ["Cs", "4f", "1/3", "2/3", 0.5688], ["Fe", "4e", 0, 0, 0.1513], ["F", "6h", 0.867, 0.734, 0.25], ["F", "12k", 0.151, 0.302, 0.093]], "relaxed_in": "r²SCAN+U (U = 2.5 eV on Fe)", "starting_structure": "a measured one from the Crystallography Open Database"}, "ground_state": {"method": "r²SCAN+U", "program": "dft", "energy_above_hull_meV_per_atom": 0, "magnetic_order": "antiferromagnetic", "kind_of_order_is_decided_in_this_method": false}, "notes_on_the_results": {"notes": ["The conductivity would be 19% higher without four-phonon scattering, and unchanged in the relaxation-time approximation.", "Our own correction for the longest sound waves, which phono3py's mesh samples poorly, gives 10% of the conductivity.", "The grains' walls are taken to scatter every phonon. The conductivity in grains includes 0.20 W/(m K) of tunnelling, which was calculated again with the walls' scattering added to the modes' widths. The values by axis within one grain include tunnelling.", "Tunnelling isn't calculated again for the mean values without four-phonon scattering and with one isotope of each element, but is held at 0.20 W/(m K).", "By the fitted force constants, the lowest optical mode at Γ is 36 cm⁻¹, moving the atoms mostly perpendicular to c, with 56% of its kinetic energy on Cs (38% on Cs1 and 18% on Cs2), 27% on F (17% on F2) and 17% on Fe; and the lowest mode of the waves that double the cell, at A, is 19 cm⁻¹, moving the atoms mostly perpendicular to c, with 60% of its kinetic energy on Cs (40% on Cs2 and 20% on Cs1), 24% on F (17% on F2) and 15% on Fe. Under 40 cm⁻¹ the fit can be off by tens of cm⁻¹, and can hide a weak instability. A mode can be low because its atoms are heavy, so these shares needn't show which atom is held most loosely.", "At 300 K its phonons are strongly damped. Heat then also shifts their frequencies, which is left out, and can change the value by a third or more.", "A separate calculation of its harmonic spectrum, by frozen waves, found no imaginary mode at its own wavevectors.", "The remaining notes are on the crystal's structure and ground state.", "The magnetic order is undecided, since the lowest states are too close to rank with confidence."]}, "run_times": {"this_property": ["Drawing of randomly displaced supercells: 3 s on 4 vCPUs (AMD EPYC).", "r²SCAN+U single point, 50 runs (spin-polarised): from 12 s (84 atoms, 2 k-points) to 71 s (140 atoms, 4 k-points) on 16 vCPUs (AMD EPYC), summing to 26 min.", "PBEsol+U single point (28 atoms, 32 k-points, spin-polarised): 27 s on 4 vCPUs (AMD EPYC).", "PBEsol+U single point (28 atoms, 108 k-points, spin-polarised): 17 s on 16 vCPUs (AMD EPYC).", "PBEsol+U relaxation (28 atoms, 32 k-points, spin-polarised, 7 steps): 24 s on 16 vCPUs (AMD EPYC).", "PBEsol+U single point with band energies, 2 runs (28 atoms, 108 k-points, spin-polarised): 22 s (bands at 12 k-points) and 42 s (bands at 41 k-points) on 16 vCPUs (AMD EPYC).", "PBEsol+U DFPT permittivity and Born charges with their ground state (28 atoms, 32 k-points, further k-points of its own for the field's response, spin-polarised): 50 s on 16 vCPUs (AMD EPYC).", "phono3py and FourPhonon, phonon Boltzmann transport with three-phonon scattering and randomly sampled four-phonon processes, after a fit of force constants to given forces (28 atoms, 243 three-phonon q-points): 3.8 min on 16 vCPUs (AMD EPYC).", "Together these used 8.8 vCPU-hours."]}}